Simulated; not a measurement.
{"material": "amorphous Ge₁₆As₉Si₇Se₆₈", "nominal_atomic_percent": {"As": 9.0, "Ge": 16.0, "Se": 68.0, "Si": 7.0}, "how_its_cells_were_made": "A learned potential (a NEP) cooled 6 melts of about 100 atoms (starting temperature 1200 K) at 0.7 K/ps, under 0.3 GPa, and another, PET-MAD, annealed them. VASP, in r²SCAN+rVV10 without spin, then relaxed each glass's atoms and volume at 0 K. The melts were cooled under a load, which was chosen to bring six trial glasses near their measured densities. So fast a quench leaves more disorder than a real glass has, and the composition may really crystallise or unmix.", "cell": "Number 5 of 6. One cell's values scatter about the glass's.", "atoms_in_the_cell": {"As": 8, "Ge": 16, "Se": 67, "Si": 7}, "structure": {"method": "A learned potential's quench, last relaxed in r²SCAN+rVV10 by our DFT code.", "cubic_cell_side_angstrom": 14.429, "positions_angstrom": {"As": [[13.36, 3.75, 9.38], [10.87, 5.31, 7.07], [5.37, 12.14, 13.08], [3.68, 2.25, 3.76], [13.05, 9.35, 10.07], [1.23, 14.37, 8.97], [5.07, 13.63, 4.62], [4.07, 11.43, 9.96]], "Ge": [[1.4, 6.93, 1.29], [4.3, 8.34, 6.68], [6.3, 6.65, 8.87], [13.48, 14.04, 5.71], [2.78, 2.85, 11.21], [2.54, 9.35, 3.77], [7.37, 1.59, 4.39], [3.12, 4.01, 0.06], [5.17, 1.14, 13.4], [14.17, 3.55, 1.19], [10.37, 12.38, 1.02], [14.38, 2.31, 4.56], [7.94, 14.16, 1.14], [7.05, 14.01, 7.35], [13.35, 11.54, 7.74], [7.96, 8.39, 6.33]], "Se": [[10.12, 8.92, 7.17], [4.56, 8.24, 3.29], [1.18, 1.26, 12.01], [2.41, 3.23, 8.87], [1.98, 12.62, 10.39], [3.36, 5.67, 1.7], [13.25, 5.5, 6.46], [12.11, 11.16, 2.08], [10.2, 0.24, 1.64], [12.86, 8.66, 13.66], [2.52, 9.82, 6.12], [8.09, 11.79, 1.38], [14.12, 5.9, 8.6], [0.88, 8.98, 10.85], [3.19, 1.08, 8.18], [8.27, 14.03, 5.28], [6.97, 1.71, 8.22], [10.54, 7.11, 8.6], [13.19, 3.92, 3.33], [8.82, 1.29, 10.21], [8.51, 12.49, 8.5], [4.83, 1.68, 11.13], [12.69, 11.8, 9.96], [7.41, 0.25, 13.28], [0.38, 11.56, 13.74], [5.46, 2.5, 5.5], [3.78, 10.51, 12.16], [7.23, 8.31, 10.27], [14.01, 5.74, 0.33], [10.95, 3.89, 8.97], [7.4, 6.15, 6.81], [4.99, 11.64, 3.22], [9.43, 8.17, 0.85], [10.0, 14.29, 8.79], [6.4, 1.06, 2.3], [13.69, 9.22, 7.74], [4.88, 13.02, 7.0], [10.57, 6.25, 3.75], [5.31, 3.17, 0.19], [0.86, 12.85, 6.9], [12.39, 0.86, 11.11], [7.17, 5.87, 2.97], [6.61, 6.46, 13.64], [6.65, 4.8, 10.27], [9.37, 2.9, 4.32], [4.27, 6.68, 5.01], [5.86, 12.81, 10.83], [13.17, 1.78, 6.56], [2.66, 4.92, 12.36], [12.66, 2.2, 14.42], [13.44, 4.5, 11.65], [2.78, 11.34, 2.49], [3.95, 7.02, 8.62], [14.07, 0.17, 3.49], [8.18, 9.29, 4.1], [9.52, 4.23, 0.7], [2.32, 8.32, 14.04], [3.78, 13.79, 14.06], [2.9, 14.39, 4.1], [11.81, 12.42, 6.13], [2.04, 3.34, 5.15], [6.18, 9.79, 7.04], [9.77, 6.18, 12.14], [1.75, 2.31, 1.03], [0.61, 8.06, 3.23], [11.07, 12.0, 13.22], [10.32, 1.0, 12.24]], "Si": [[8.83, 7.47, 2.95], [12.71, 10.86, 14.31], [13.6, 2.34, 12.33], [7.56, 6.45, 11.57], [0.53, 9.37, 13.07], [8.82, 6.23, 14.21], [9.11, 4.67, 2.91]]}}, "density": {"method": "The volume that VASP's r²SCAN+rVV10 gave after the learned potential's quench.", "known_error": "It was about 4% under the measured density in 32 chalcogenide glasses and films.", "g_per_cm3": 4.01}, "thermal_conductivity": {"method": "Calculated by the harmonic theory of Allen and Feldman, in r²SCAN+rVV10 without spin, by our plane-wave PAW DFT code. That relaxed the cell's atoms again at its volume, to 0.003 eV/Å, and found its force constants by perturbation theory, at 300 eV and Γ. They were interpolated to 4×4×4 wavevectors, with the long-ranged forces of the Born charges. A mode's diffusivity sums its couplings to the others by the heat flux, and we gave that sum's delta function a Gaussian's standard deviation of 0.43 meV, which is four spacings of the lower half of the modes. The modes have Bose–Einstein statistics, and the structure is frozen at every temperature. Anharmonicity, the long free paths of sound waves, any electrons' heat and a film's interfaces are left out.", "known_error": "It usually reads low, and it failed its check on changes. For about 35 chalcogenide glasses and films at room temperature, it gave a median of about 0.75 of the measured value, and 0.6 to 1.15 for eight in ten. Most bulk selenides read about 0.7, as did Ge₂Sb₂Te₅, the best-measured film, while one laboratory's films and two Te-rich glasses mostly read high. It followed the changes among bulk Ge–Ga–Se glasses, but among like tellurides it did worse than assuming none. Other temperatures are unchecked, and many such glasses soften or crystallise below 600 K.", "at_300_k_w_per_m_k": 0.137, "along_x_y_and_z_at_300_k_w_per_m_k": [0.126, 0.112, 0.173], "by_temperature_w_per_m_k": {"100 K": 0.122, "150 K": 0.13, "200 K": 0.134, "250 K": 0.136, "300 K": 0.137, "400 K": 0.138, "500 K": 0.139, "600 K": 0.139}}, "dielectric_response": {"method": "Perturbation theory in r²SCAN+rVV10 by our DFT code, on one shifted k-point, with the ions' part from the harmonic modes at Γ. One soft mode can dominate that part in a cell.", "known_error": "These weren't checked against measurements, and defect levels in a quenched cell's gap can inflate them. In 99 chalcogenide cells the electronic constant was a median 6% above that of a method in VASP, and the static one 9%.", "electronic_dielectric_constant": 6.25, "static_dielectric_constant": 9.39, "mean_born_charges_e": {"As": 1.6, "Ge": 2.38, "Se": -1.01, "Si": 2.37}}, "run_times": ["r²SCAN+rVV10 relaxation, perturbation theory with a field and Allen–Feldman sums in our DFT code (98 atoms): 1,002 s on 16 vCPUs (AMD EPYC)."]}